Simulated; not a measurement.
{"formula": "C5H12GaN", "space_group": "P2_1/c", "property": "effective masses", "method": {"name": "r²SCAN+rVV10 without spin–orbit coupling or phonons, as the bare bands' conductivity masses, averaged over each edge's carriers at 300 K", "program": "The DFT code and BoltzTraP2 26.3.1", "known_error": "We have no test on crystals of molecules, whose masses depend strongly on the functional, and whose real carriers often hop as small polarons."}, "notes": ["A carrier's mass is the harmonic mean over directions.", "The distance to the next band is the least at one k-point, among the states within 0.1 eV of the edge.", "The remaining notes are on the crystal's structure and ground state.", "In a crystal of molecules, the gap in r²SCAN+rVV10 was typically 35 to 45% narrower than by G₀W₀ in our tests."], "structure": {"cell": {"a": 8.64, "b": 5.932, "c": 12.717, "beta": 93.25}, "sites": [["N", "4e", 0.1028, 0.0243, 0.4192], ["H", "4e", 0.061, 0.6997, 0.3581], ["H", "4e", 0.0927, 0.5919, 0.7622], ["H", "4e", 0.1561, 0.2053, 0.8196], ["H", "4e", 0.1574, 0.6606, 0.5746], ["H", "4e", 0.1701, 0.1434, 0.9559], ["H", "4e", 0.2144, 0.0985, 0.6372], ["H", "4e", 0.3183, 0.6551, 0.2813], ["H", "4e", 0.339, 0.7114, 0.4175], ["H", "4e", 0.3714, 0.0538, 0.2401], ["H", "4e", 0.407, 0.1257, 0.4787], ["H", "4e", 0.431, 0.1682, 0.8814], ["H", "4e", 0.4765, 0.0513, 0.6754], ["Ga", "4e", 0.1246, 0.5817, 0.0691], ["C", "4e", 0.1318, 0.6532, 0.8409], ["C", "4e", 0.1946, 0.2283, 0.3975], ["C", "4e", 0.3024, 0.7152, 0.8408], ["C", "4e", 0.3675, 0.178, 0.3989], ["C", "4e", 0.4004, -0.0078, 0.3203]], "relaxed_in": "r²SCAN+rVV10", "starting_structure": "a measured one from the Crystallography Open Database"}, "values": {"electron_mass_mₑ": 1.7, "electron_masses_by_direction_mₑ": {"along b": 0.68, "at 9° from c": 3.9, "at 9° from the normal to the bc plane": 15}, "electron_density_of_states_mass_mₑ": 3.3, "effective_density_of_conduction_states_at_300_K_per_cm3": 1.5e+20, "conduction_bottom_at": "Γ", "distance_to_the_next_conduction_band_eV": 0.0, "hole_mass_mₑ": 1.8, "hole_masses_by_direction_mₑ": {"at 7° from the normal to the ab plane": 0.93, "at 7° from a": 3.2, "along b": 4.1}, "hole_density_of_states_mass_mₑ": 2.1, "effective_density_of_valence_states_at_300_K_per_cm3": 7.5e+19, "valence_top_at": "Γ", "distance_to_the_next_valence_band_eV": 0.29}, "ground_state": {"method": "r²SCAN+rVV10", "program": "dft", "energy_above_hull_meV_per_atom": 144, "magnetic_order": "none"}, "notes_on_the_results": {"notes": ["The remaining notes are on the crystal's structure and ground state.", "Its volume ends 6% smaller than in the measured structure from which it began. The calculation leaves out thermal and zero-point expansion."]}, "run_times": {"this_property": ["r²SCAN+rVV10 single point with band energies, 7 runs (76 atoms, 18 k-points): from 9 s (bands at 32 k-points) to 2.4 min (bands at 254 k-points) on 16 vCPUs, summing to 5.5 min.", "BoltzTraP2, band interpolation and Boltzmann transport (76 atoms, 7 bands, 488 irreducible k-points): 19 s on 4 vCPUs (AMD EPYC).", "Together these used 88 vCPU-minutes."]}}